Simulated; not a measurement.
{"formula": "Hf4C3P", "space_group": "R-3m", "property": "Bader charges", "method": {"name": "r²SCAN, with Bader's analysis of the density", "program": "our DFT code", "known_error": "In our tests on over 100 crystals, our DFT code's and VASP's mean charges of an element differed by 0.01 e in the median, and by about 0.3 e at most, in perchlorates, where our DFT code's match a calculation with all the electrons."}, "notes": ["Sites are numbered by element in the order of the structure's list, and are given only where an element's atoms differ by 0.05 e or more.", "A Bader charge is not an oxidation state: in a salt it's usually smaller, and in an alloy it also counts how the atoms share the space.", "Our own script averages the atoms' charges, and gives any maximum of the density on a bond between two like atoms of a non-metal or metalloid to those atoms.", "Electrons between the atoms, as in an electride, count as an atom's unless the density has a maximum there.", "The values leave out spin–orbit coupling."], "caution": "The crystal's structure or ground state is in some doubt; see the notes after the results.", "values": {"mean_charges_e": {"Hf": 2.0, "C": -2.13, "P": -1.58}, "charges_of_unlike_sites_e": {"Hf1": 1.96, "Hf2": 2.03}, "mean_basin_volumes_Å3": {"Hf": 11.6, "C": 14.4, "P": 20.6}}, "structure": {"cell": {"a": 3.358, "c": 33.846}, "sites": [["Hf", "6c", 0, 0, 0.1146], ["Hf", "6c", 0, 0, 0.3714], ["C", "3a", 0, 0, 0], ["C", "6c", 0, 0, 0.2537], ["P", "3b", 0, 0, 0.5]], "relaxed_in": "r²SCAN", "starting_structure": "a calculated one, made by putting other elements into a structure from the Materials Project or the Crystallography Open Database and relaxing it with the learned potential PET-OMat"}, "ground_state": {"method": "r²SCAN", "program": "our DFT code", "energy_above_hull_meV_per_atom": 21, "magnetic_order": "none"}, "notes_on_the_results": {"notes": ["The remaining notes are on the crystal's structure and ground state.", "The crystal lies 21 meV per atom above another structure of this formula, one from OQMD in space group P6_3/mmc."]}, "run_times": {"this_property": ["Our DFT code, r²SCAN single point with Bader charges (8 atoms, 1,024 k-points): 25 s on 4 vCPUs (AMD EPYC)."]}}